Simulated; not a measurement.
{"material": "Al(111) on Ni₂Si(210) (Co₂Si structure)", "family": "metal films on ceramics with which they would react", "design": {"metal": "Al(111)", "substrate": "Ni2Si(210)"}, "interface": "Al(111) on Ni₂Si(210) (Co₂Si structure)", "metal_structure": "fcc", "model": "A clean film on a clean face, at 0 K. It is strained to a common cell with at least six of its atoms to a layer, and never to a smaller one or a multiple of that, even where the two lattices match, so it usually meets the face at many different sites. The work of adhesion is the work to part them, or twice the metal's surface energy if that is less. The contact angle follows from it by the Young–Dupré equation.", "method": "r²SCAN+rVV10 with PAW at 450 eV, in the DFT code. The learned potential PET-MAD searched for the face's reconstruction and the film's placing, and DFT relaxed the lowest that it found, with the ceramic's lower half held and the film's outer layers rigid. There is no dipole correction. Each material's crystal and surface energy, and an insulator's band edges, were calculated once beforehand, and aren't among this design's timed runs.", "check_against_measurements": {"summary": "This method failed its check. On 45 pairs that would react, changes in the work of adhesion were 1.3 J/m² from those of liquid drops, mostly read at second hand, where 0.45 was allowed and predicting none gives 0.94. Under half of the large changes had the right sign. The drops' works were divided by 0.78, for temperature. A real drop lies on the products of its reaction, while this film lies on the unreacted crystal. The angle was not scored, and the height and any barrier are unchecked.", "properties": {}}, "work_of_adhesion_J_per_m2": 2.06, "work_to_part_J_per_m2": 2.92, "work_to_part_before_sides_relax_J_per_m2": 3.42, "work_to_part_by_PET_MAD_J_per_m2": 2.55, "given_back_as_sides_relax_J_per_m2": {"film": 0.09, "ceramic": 0.4}, "contact_angle_degrees": 0, "metal_surface_energy_J_per_m2": 1.03, "ceramic_surface_energy_mean_of_both_faces_J_per_m2": 2.19, "first_layer_above_highest_ceramic_atom_angstrom": 1.79, "first_layer_to_nearest_ceramic_atom": {"Al–Si": {"least_angstrom": 2.48, "mean_angstrom": 2.84, "film_atoms": 18, "film_atoms_near_the_least": 11, "near_means_within_angstrom": 0.35}, "Al–Ni": {"least_angstrom": 2.3, "mean_angstrom": 2.44, "film_atoms": 18, "film_atoms_near_the_least": 18, "near_means_within_angstrom": 0.35}}, "in_the_top_angstrom_of_a_cell_of_the_bare_face": "4 Si and 8 Ni", "area_angstrom2": 124.1, "film_principal_strains": [0.0479, -0.0453], "angle_as_laid_between_film_shortest_in_plane_bond_and_face_shortest_repeat_degrees": 32.4, "k_mesh": [3, 2, 1], "crystals": ["Ni₂Si is indexed in Pnma, with a = 4.908 Å, b = 3.693 Å, c = 6.997 Å, as DFT relaxed it. It started from the Crystallography Open Database's entry 2310985, which PET-MAD relaxed first."], "structure_relaxed_by_PET_MAD": {"cell_angstrom": [[-8.869, 0.0, 0.0], [0.0, -13.993, 0.0], [0.0, 0.0, 28.732]], "elements": ["Si", "Si", "Si", "Si", "Ni", "Ni", "Ni", "Ni", "Ni", "Ni", "Ni", "Ni", "Ni", "Ni", "Ni", "Ni", "Ni", "Ni", "Ni", "Ni", "Si", "Si", "Si", "Si", "Si", "Si", "Si", "Si", "Ni", "Ni", "Ni", "Ni", "Ni", "Ni", "Ni", "Ni", "Ni", "Ni", "Ni", "Ni", "Ni", "Ni", "Ni", "Ni", "Si", "Si", "Si", "Si", "Si", "Si", "Si", "Si", "Ni", "Ni", "Ni", "Ni", "Ni", "Ni", "Ni", "Ni", "Ni", "Ni", "Ni", "Ni", "Ni", "Ni", "Ni", "Ni", "Si", "Si", "Si", "Si", "Si", "Si", "Si", "Si", "Ni", "Ni", "Ni", "Ni", "Ni", "Ni", "Ni", "Ni", "Ni", "Ni", "Ni", "Ni", "Ni", "Ni", "Ni", "Ni", "Si", "Si", "Si", "Si", "Si", "Si", "Si", "Si", "Ni", "Ni", "Ni", "Ni", "Ni", "Ni", "Ni", "Ni", "Ni", "Ni", "Ni", "Ni", "Ni", "Ni", "Ni", "Ni", "Si", "Si", "Si", "Si", "Al", "Al", "Al", "Al", "Al", "Al", "Al", "Al", "Al", "Al", "Al", "Al", "Al", "Al", "Al", "Al", "Al", "Al", "Al", "Al", "Al", "Al", "Al", "Al", "Al", "Al", "Al", "Al", "Al", "Al", "Al", "Al", "Al", "Al", "Al", "Al", "Al", "Al", "Al", "Al", "Al", "Al", "Al", "Al", "Al", "Al", "Al", "Al", "Al", "Al", "Al", "Al", "Al", "Al", "Al", "Al", "Al", "Al", "Al", "Al", "Al", "Al", "Al", "Al", "Al", "Al", "Al", "Al", "Al", "Al", "Al", "Al"], "positions_angstrom": [[-1.596, -2.66, 5.5], [-1.596, -9.656, 5.5], [-6.028, -0.834, 5.505], [-6.028, -7.83, 5.505], [-3.772, -1.402, 5.677], [-3.772, -8.399, 5.677], [-8.207, -2.094, 5.678], [-8.207, -9.091, 5.678], [-5.788, -3.06, 5.796], [-5.788, -10.057, 5.796], [-1.353, -0.432, 5.795], [-1.353, -7.429, 5.795], [-3.391, -3.896, 6.119], [-3.391, -10.893, 6.119], [-7.825, -6.596, 6.119], [-7.825, -13.593, 6.119], [-5.504, -5.605, 6.186], [-5.504, -12.601, 6.186], [-1.068, -4.884, 6.185], [-1.068, -11.881, 6.185], [-3.207, -6.155, 6.126], [-3.207, -13.152, 6.126], [-7.64, -4.338, 6.125], [-7.64, -11.335, 6.125], [-4.586, -2.676, 7.607], [-4.586, -9.673, 7.607], [-0.152, -0.822, 7.606], [-0.152, -7.818, 7.606], [-2.364, -2.039, 7.647], [-2.364, -9.035, 7.647], [-6.799, -1.458, 7.648], [-6.799, -8.455, 7.648], [-0.03, -3.11, 7.784], [-0.03, -10.106, 7.784], [-4.464, -0.388, 7.783], [-4.464, -7.385, 7.783], [-6.468, -3.942, 8.124], [-6.468, -10.939, 8.124], [-2.033, -6.552, 8.124], [-2.033, -13.548, 8.124], [-8.604, -5.551, 8.273], [-8.604, -12.548, 8.273], [-4.169, -4.944, 8.274], [-4.169, -11.94, 8.274], [-6.369, -6.212, 8.234], [-6.369, -13.209, 8.234], [-1.935, -4.281, 8.233], [-1.935, -11.278, 8.233], [-7.666, -2.701, 9.642], [-7.666, -9.698, 9.642], [-3.232, -0.797, 9.642], [-3.232, -7.794, 9.642], [-5.446, -2.051, 9.647], [-5.446, -9.048, 9.647], [-1.012, -1.447, 9.647], [-1.012, -8.444, 9.647], [-3.131, -3.079, 9.795], [-3.131, -10.076, 9.795], [-7.565, -0.419, 9.795], [-7.565, -7.416, 9.795], [-0.7, -3.905, 10.172], [-0.706, -10.897, 10.171], [-5.137, -6.59, 10.155], [-5.117, -13.593, 10.135], [-2.835, -5.536, 10.32], [-2.832, -12.557, 10.336], [-7.282, -4.946, 10.335], [-7.31, -11.955, 10.294], [-0.602, -6.206, 10.276], [-0.611, -13.2, 10.294], [-5.049, -4.28, 10.266], [-5.092, -11.273, 10.206], [-6.314, -0.776, 11.708], [-6.337, -7.764, 11.817], [-1.902, -2.699, 11.743], [-1.885, -9.714, 11.756], [-4.104, -1.476, 11.752], [-4.138, -8.488, 11.671], [-8.568, -2.048, 11.756], [-8.524, -8.984, 11.738], [-6.268, -3.062, 11.806], [-6.267, -10.042, 11.791], [-1.8, -0.415, 11.858], [-1.829, -7.436, 11.777], [-3.748, -3.936, 12.216], [-3.796, -10.971, 12.086], [-8.218, -6.563, 12.22], [-8.185, -13.565, 12.215], [-1.406, -5.019, 12.32], [-1.422, -11.956, 12.344], [-5.804, -5.476, 12.266], [-5.876, -12.463, 12.175], [-3.664, -6.254, 12.382], [-3.721, -13.309, 12.453], [-8.121, -4.266, 12.448], [-8.121, -11.247, 12.377], [-0.542, -0.771, 13.769], [-0.736, -7.798, 13.754], [-5.027, -2.677, 13.666], [-4.963, -9.758, 13.666], [-7.136, -1.45, 13.798], [-7.394, -8.296, 14.183], [-2.653, -1.873, 13.912], [-2.816, -8.814, 13.768], [-0.327, -3.026, 14.244], [-0.547, -10.072, 13.941], [-4.719, -0.58, 14.459], [-4.929, -7.475, 13.871], [-6.892, -3.879, 14.373], [-6.858, -10.807, 14.276], [-2.572, -6.385, 14.444], [-2.302, -13.322, 14.291], [-4.573, -4.858, 14.519], [-4.65, -12.092, 14.23], [-0.085, -5.725, 14.451], [0.021, -12.493, 14.473], [-2.331, -4.117, 14.146], [-2.628, -11.041, 14.153], [-6.692, -6.112, 14.192], [-6.713, -13.212, 14.142], [-4.43, -2.397, 16.182], [-3.125, -14.012, 16.356], [-4.412, -6.971, 16.172], [-3.025, -4.75, 16.494], [-1.623, -2.306, 16.204], [-0.07, -14.016, 16.344], [-4.407, -11.529, 16.457], [-2.839, -9.256, 16.184], [-1.371, -6.937, 16.406], [-0.022, -4.494, 16.402], [-7.472, -2.28, 16.152], [-5.91, -14.032, 16.468], [-1.438, -11.68, 16.317], [0.112, -9.34, 16.148], [-7.546, -6.962, 16.395], [-5.977, -4.669, 16.476], [-7.41, -11.739, 16.386], [-5.969, -9.23, 16.102], [-5.926, -3.006, 18.577], [-4.442, -14.717, 18.677], [-5.934, -7.713, 18.533], [-4.475, -5.413, 18.687], [-2.989, -3.04, 18.605], [-1.53, -14.717, 18.581], [-5.94, -12.368, 18.649], [-4.47, -9.998, 18.607], [-2.986, -7.722, 18.569], [-1.487, -5.381, 18.667], [-0.034, -3.012, 18.621], [-7.439, -14.721, 18.617], [-2.966, -12.364, 18.626], [-1.483, -10.035, 18.559], [-0.02, -7.742, 18.652], [-7.43, -5.372, 18.665], [-0.04, -12.392, 18.659], [-7.418, -10.039, 18.553], [-7.42, -3.781, 20.929], [-5.942, -1.449, 20.929], [-7.42, -8.446, 20.929], [-5.942, -6.114, 20.929], [-4.464, -3.781, 20.929], [-2.986, -1.449, 20.929], [-7.42, -13.11, 20.929], [-5.942, -10.778, 20.929], [-4.464, -8.446, 20.929], [-2.986, -6.114, 20.929], [-1.508, -3.781, 20.929], [-0.03, -1.449, 20.929], [-4.464, -13.11, 20.929], [-2.986, -10.778, 20.929], [-1.508, -8.446, 20.929], [-0.03, -6.114, 20.929], [-1.508, -13.11, 20.929], [-0.03, -10.778, 20.929], [-4.464, -2.226, 23.232], [-2.986, -13.888, 23.232], [-4.464, -6.891, 23.232], [-2.986, -4.559, 23.232], [-1.508, -2.226, 23.232], [-0.03, -13.888, 23.232], [-4.464, -11.555, 23.232], [-2.986, -9.223, 23.232], [-1.508, -6.891, 23.232], [-0.03, -4.559, 23.232], [-7.42, -2.226, 23.232], [-5.942, -13.888, 23.232], [-1.508, -11.555, 23.232], [-0.03, -9.223, 23.232], [-7.42, -6.891, 23.232], [-5.942, -4.559, 23.232], [-7.42, -11.555, 23.232], [-5.942, -9.223, 23.232]]}, "structure_relaxed_by_DFT": {"cell_angstrom": [[-8.869, 0.0, 0.0], [0.0, -13.993, 0.0], [0.0, 0.0, 28.732]], "elements": ["Si", "Si", "Si", "Si", "Ni", "Ni", "Ni", "Ni", "Ni", "Ni", "Ni", "Ni", "Ni", "Ni", "Ni", "Ni", "Ni", "Ni", "Ni", "Ni", "Si", "Si", "Si", "Si", "Si", "Si", "Si", "Si", "Ni", "Ni", "Ni", "Ni", "Ni", "Ni", "Ni", "Ni", "Ni", "Ni", "Ni", "Ni", "Ni", "Ni", "Ni", "Ni", "Si", "Si", "Si", "Si", "Si", "Si", "Si", "Si", "Ni", "Ni", "Ni", "Ni", "Ni", "Ni", "Ni", "Ni", "Ni", "Ni", "Ni", "Ni", "Ni", "Ni", "Ni", "Ni", "Si", "Si", "Si", "Si", "Si", "Si", "Si", "Si", "Ni", "Ni", "Ni", "Ni", "Ni", "Ni", "Ni", "Ni", "Ni", "Ni", "Ni", "Ni", "Ni", "Ni", "Ni", "Ni", "Si", "Si", "Si", "Si", "Si", "Si", "Si", "Si", "Ni", "Ni", "Ni", "Ni", "Ni", "Ni", "Ni", "Ni", "Ni", "Ni", "Ni", "Ni", "Ni", "Ni", "Ni", "Ni", "Si", "Si", "Si", "Si", "Al", "Al", "Al", "Al", "Al", "Al", "Al", "Al", "Al", "Al", "Al", "Al", "Al", "Al", "Al", "Al", "Al", "Al", "Al", "Al", "Al", "Al", "Al", "Al", "Al", "Al", "Al", "Al", "Al", "Al", "Al", "Al", "Al", "Al", "Al", "Al", "Al", "Al", "Al", "Al", "Al", "Al", "Al", "Al", "Al", "Al", "Al", "Al", "Al", "Al", "Al", "Al", "Al", "Al", "Al", "Al", "Al", "Al", "Al", "Al", "Al", "Al", "Al", "Al", "Al", "Al", "Al", "Al", "Al", "Al", "Al", "Al"], "positions_angstrom": [[-1.596, -2.66, 5.5], [-1.596, -9.656, 5.5], [-6.028, -0.834, 5.505], [-6.028, -7.83, 5.505], [-3.772, -1.402, 5.677], [-3.772, -8.399, 5.677], [-8.207, -2.094, 5.678], [-8.207, -9.091, 5.678], [-5.788, -3.06, 5.796], [-5.788, -10.057, 5.796], [-1.353, -0.432, 5.795], [-1.353, -7.429, 5.795], [-3.391, -3.896, 6.119], [-3.391, -10.893, 6.119], [-7.825, -6.596, 6.119], [-7.825, -13.593, 6.119], [-5.504, -5.605, 6.186], [-5.504, -12.601, 6.186], [-1.068, -4.884, 6.185], [-1.068, -11.881, 6.185], [-3.207, -6.155, 6.126], [-3.207, -13.152, 6.126], [-7.64, -4.338, 6.125], [-7.64, -11.335, 6.125], [-4.586, -2.676, 7.607], [-4.586, -9.673, 7.607], [-0.152, -0.822, 7.606], [-0.152, -7.818, 7.606], [-2.364, -2.039, 7.647], [-2.364, -9.035, 7.647], [-6.799, -1.458, 7.648], [-6.799, -8.455, 7.648], [-0.03, -3.11, 7.784], [-0.03, -10.106, 7.784], [-4.464, -0.388, 7.783], [-4.464, -7.385, 7.783], [-6.468, -3.942, 8.124], [-6.468, -10.939, 8.124], [-2.033, -6.552, 8.124], [-2.033, -13.548, 8.124], [-8.604, -5.551, 8.273], [-8.604, -12.548, 8.273], [-4.169, -4.944, 8.274], [-4.169, -11.94, 8.274], [-6.369, -6.212, 8.234], [-6.369, -13.209, 8.234], [-1.935, -4.281, 8.233], [-1.935, -11.278, 8.233], [-7.666, -2.701, 9.642], [-7.666, -9.698, 9.642], [-3.232, -0.797, 9.642], [-3.232, -7.794, 9.642], [-5.446, -2.051, 9.647], [-5.446, -9.048, 9.647], [-1.012, -1.447, 9.647], [-1.012, -8.444, 9.647], [-3.131, -3.079, 9.795], [-3.131, -10.076, 9.795], [-7.565, -0.419, 9.795], [-7.565, -7.416, 9.795], [-0.696, -3.906, 10.153], [-0.704, -10.9, 10.15], [-5.131, -6.586, 10.141], [-5.113, -13.588, 10.117], [-2.804, -5.554, 10.315], [-2.804, -12.58, 10.334], [-7.254, -4.928, 10.323], [-7.286, -11.932, 10.298], [-0.559, -6.187, 10.312], [-0.569, -13.184, 10.334], [-5.01, -4.298, 10.298], [-5.046, -11.288, 10.243], [-6.323, -0.812, 11.644], [-6.337, -7.794, 11.769], [-1.902, -2.673, 11.707], [-1.891, -9.686, 11.707], [-4.089, -1.427, 11.736], [-4.124, -8.448, 11.655], [-8.551, -2.095, 11.734], [-8.512, -9.034, 11.712], [-6.231, -3.084, 11.814], [-6.234, -10.068, 11.804], [-1.763, -0.398, 11.871], [-1.803, -7.405, 11.784], [-3.734, -3.912, 12.201], [-3.768, -10.947, 12.102], [-8.193, -6.596, 12.204], [-8.156, -13.587, 12.227], [-1.38, -4.954, 12.336], [-1.397, -11.914, 12.346], [-5.797, -5.529, 12.276], [-5.858, -12.521, 12.182], [-3.62, -6.214, 12.401], [-3.665, -13.281, 12.47], [-8.055, -4.319, 12.455], [-8.068, -11.279, 12.413], [-0.514, -0.764, 13.773], [-0.708, -7.787, 13.726], [-4.993, -2.672, 13.651], [-4.943, -9.731, 13.654], [-7.125, -1.442, 13.736], [-7.367, -8.305, 14.113], [-2.633, -1.846, 13.873], [-2.785, -8.816, 13.721], [-0.321, -3.039, 14.121], [-0.532, -10.057, 13.878], [-4.71, -0.591, 14.444], [-4.898, -7.461, 13.827], [-6.86, -3.853, 14.361], [-6.821, -10.791, 14.301], [-2.53, -6.369, 14.438], [-2.257, -13.295, 14.312], [-4.547, -4.849, 14.514], [-4.617, -12.08, 14.202], [-0.028, -5.737, 14.424], [0.049, -12.483, 14.466], [-2.332, -4.089, 14.166], [-2.6, -11.026, 14.19], [-6.639, -6.11, 14.25], [-6.674, -13.21, 14.183], [-4.396, -2.418, 16.165], [-3.095, -14.035, 16.35], [-4.402, -6.98, 16.139], [-2.987, -4.773, 16.49], [-1.575, -2.329, 16.161], [-0.078, -14.015, 16.345], [-4.364, -11.54, 16.435], [-2.788, -9.274, 16.155], [-1.347, -6.963, 16.396], [0.002, -4.516, 16.372], [-7.494, -2.269, 16.11], [-5.875, -14.06, 16.478], [-1.429, -11.694, 16.338], [0.148, -9.375, 16.098], [-7.522, -6.997, 16.395], [-5.974, -4.672, 16.471], [-7.374, -11.77, 16.391], [-5.949, -9.237, 16.098], [-5.907, -2.999, 18.572], [-4.426, -14.716, 18.678], [-5.916, -7.714, 18.546], [-4.461, -5.406, 18.67], [-2.979, -3.035, 18.591], [-1.528, -14.724, 18.593], [-5.932, -12.371, 18.641], [-4.465, -10.008, 18.604], [-2.978, -7.725, 18.567], [-1.471, -5.378, 18.659], [-0.034, -3.009, 18.594], [-7.433, -14.73, 18.614], [-2.958, -12.368, 18.62], [-1.466, -10.034, 18.579], [-0.01, -7.735, 18.648], [-7.426, -5.37, 18.648], [-0.028, -12.394, 18.659], [-7.42, -10.03, 18.553], [-7.414, -3.768, 20.898], [-5.936, -1.436, 20.898], [-7.414, -8.433, 20.898], [-5.936, -6.101, 20.898], [-4.458, -3.768, 20.898], [-2.98, -1.436, 20.898], [-7.414, -13.097, 20.898], [-5.936, -10.765, 20.898], [-4.458, -8.433, 20.898], [-2.98, -6.101, 20.898], [-1.501, -3.768, 20.898], [-0.023, -1.436, 20.898], [-4.458, -13.097, 20.898], [-2.98, -10.765, 20.898], [-1.501, -8.433, 20.898], [-0.023, -6.101, 20.898], [-1.501, -13.097, 20.898], [-0.023, -10.765, 20.898], [-4.458, -2.214, 23.201], [-2.98, -13.875, 23.201], [-4.458, -6.878, 23.201], [-2.98, -4.546, 23.201], [-1.501, -2.214, 23.201], [-0.023, -13.875, 23.201], [-4.458, -11.542, 23.201], [-2.98, -9.21, 23.201], [-1.501, -6.878, 23.201], [-0.023, -4.546, 23.201], [-7.414, -2.214, 23.201], [-5.936, -13.875, 23.201], [-1.501, -11.542, 23.201], [-0.023, -9.21, 23.201], [-7.414, -6.878, 23.201], [-5.936, -4.546, 23.201], [-7.414, -11.542, 23.201], [-5.936, -9.21, 23.201]]}, "work_of_adhesion_is_capped": "The calculated work to part is larger than the metal's own work of cohesion, so the work of adhesion is the latter. The work to part is the interface's, and a margin of under about 0.1 J/m² doesn't settle which would break first.", "notes_on_the_results": {"warnings": ["By PET-MAD's energies of known phases, these two would react, by 0.28 eV an atom. This is their contact before any new phase has grown."]}, "run_times": ["search of a film's placings with PET-MAD (192 atoms): 168 s on 16 vCPUs (AMD EPYC).", "r²SCAN+rVV10 relaxation of a slab, 5 runs (72 to 192 atoms): 51 to 2,251 s each on 16 vCPUs (AMD EPYC, Intel Xeon)."]}